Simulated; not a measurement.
{"material": "ScAl₃ on SiGe(001)", "family": "metallic compounds on silicon and germanium", "design": {"semiconductor": "SiGe", "face": "(001)", "contact": "ScAl3"}, "name": "ScAl₃ on SiGe(001)", "semiconductor": "SiGe", "semiconductor_face": "(001)", "contact": "ScAl3", "contact_structure": "Cu₃Au type", "contact_space_group": "Pm-3m", "spin": "none, so any magnetic order is left out", "terminating_element": null, "segregated_element": null, "method": "Periodic cells of alternating semiconductor and contact, each with two interfaces and its own orientation of the contact, which takes the strain. The learned potential PET-MAD chose each cell's endings and arrangement. Our DFT code then relaxed all but the semiconductor's middle in r²SCAN (PAW, 480 eV). A barrier joins r²SCAN's Fermi level to the bulk's HSE06 band edges through the electrostatic potential in that middle, with spin–orbit coupling in the valence edge. It and the interface energy are means of the cell's two interfaces. The interface energy is against the bulk semiconductor and the strained contact, whose strain energy is the learned potential's, at the chemical potentials given, which are in the middle of any range that is left free, and against the pure element for any added atoms. That with no reservoir has each cell at the potentials that favour it least, of those that the two crystals allow. A relaxation has settled once its forces are under 0.12 eV/Å and the next step promises under 0.03 eV, or once they are under 0.35 eV/Å and two steps have gained under 0.03 eV.", "check_against_measurements": {"summary": "This method failed its comparison with measurements on such contacts. Against published barriers of 12 compound contacts on Si and Ge, half of them sputtered nitrides and most with one reading, it was 0.30 eV off (root mean square). The difference between two contacts was 0.36 eV off, which is worse than the 0.26 eV of predicting none, and had the right sign in only 7 of 18 pairs that differ by 0.2 eV or more. Three of the nitrides, including the worst miss, had an amorphous layer at the interface, which the calculation lacks, but it fails without them too. SiGe and interface energies are unchecked. So these values are this method's, and aren't known to be a real contact's.", "properties": {}}, "notes": ["every interface is clean and at 0 K; the search lets the outer 3 to 4 Å of each crystal mix, which for a reactive metal can take up most or all of the contact, as that may be only 11 Å thick", "the search is short and can miss the lowest arrangement, and the barriers have no image lowering or band bending", "the k-mesh is shifted to leave out the zone's centre, so states at a band's very edge aren't sampled; a negative barrier means that the Fermi level lies in the band, and its size is rough", "VASP supplied the band edges' small steps from the k-mesh to the true extrema, and the spin–orbit shift", "SiGe is an ordered crystal, which stands for the alloy with equal parts"], "caution": "Some of these results are doubtful; see the notes after them.", "electron_barrier_eV": 0.5, "hole_barrier_eV": 0.54, "hse06_band_gap_eV": 1.03, "interface_energy_J_per_m2": 0.45, "interface_energy_with_no_reservoir_J_per_m2": 1.05, "values_are": "means over the cells", "cells_without_a_result": 0, "barrier_standard_error_eV": 0.1, "barrier_standard_error_is": "from the 0.14 eV by which such a contact's cells usually scatter", "chemical_potentials_against_the_elements_eV": {"Si": 0.01, "Ge": 0.01, "Sc": -1.0, "Al": -0.32}, "cells": [{"contact_face": "(100)", "contact_strains_percent": [-4.0, -4.0], "area_angstrom2": 61.5, "formula": "Al33Ge36Sc17Si37", "electron_barrier_eV": 0.48, "hole_barrier_eV": 0.56, "interface_energy_J_per_m2": 0.13, "rough_electron_barriers_at_the_semiconductors_upper_and_lower_faces_from_the_field_in_its_middle_eV": [0.43, 0.53], "depth_of_the_deepest_atom_whose_bonding_differs_from_the_bulks_angstrom": 4.2, "k_mesh": [4, 4, 1], "largest_force_eV_per_angstrom": 0.083, "relaxation_settled": true, "thickest_mixed_layer_angstrom": 2.7, "contact_atoms": 50, "contact_atoms_over_3.6_angstrom_from_the_semiconductors": 24, "structure_from_the_learned_potential": {"lattice_angstrom": [[7.841, 0.0, 0.0], [0.0, 7.841, 0.0], [1.947, 1.956, 38.515]], "species": ["Al", "Al", "Al", "Al", "Al", "Al", "Al", "Al", "Ge", "Ge", "Ge", "Al", "Sc", "Sc", "Sc", "Sc", "Si", "Ge", "Sc", "Si", "Si", "Si", "Si", "Ge", "Ge", "Ge", "Ge", "Si", "Si", "Si", "Si", "Ge", "Ge", "Ge", "Ge", "Si", "Si", "Si", "Si", "Ge", "Ge", "Ge", "Ge", "Si", "Si", "Si", "Si", "Ge", "Ge", "Ge", "Ge", "Si", "Si", "Si", "Si", "Ge", "Ge", "Ge", "Ge", "Si", "Si", "Si", "Si", "Ge", "Ge", "Ge", "Ge", "Si", "Si", "Si", "Si", "Ge", "Ge", "Ge", "Ge", "Si", "Si", "Si", "Si", "Ge", "Ge", "Ge", "Si", "Sc", "Sc", "Sc", "Sc", "Ge", "Si", "Si", "Si", "Al", "Al", "Al", "Al", "Al", "Al", "Al", "Al", "Sc", "Sc", "Sc", "Sc", "Al", "Al", "Al", "Al", "Al", "Al", "Al", "Al", "Al", "Al", "Al", "Al", "Sc", "Sc", "Sc", "Sc", "Al", "Al", "Al", "Al"], "cartesian_positions_angstrom": [[5.878, 7.835, -14.21], [1.969, 7.834, -14.211], [3.925, 5.885, -14.204], [3.924, 1.945, -14.203], [7.846, 1.935, -14.174], [7.846, 5.89, -14.169], [1.935, 3.912, -14.15], [5.911, 3.912, -14.15], [3.921, 3.914, -12.357], [7.843, 7.835, -12.299], [3.922, 7.839, -12.271], [7.844, 3.906, -12.237], [5.851, 5.92, -11.922], [1.997, 5.922, -11.92], [5.86, 1.908, -11.918], [1.987, 1.907, -11.916], [7.843, 2.672, -9.991], [7.843, 5.151, -9.961], [3.922, 3.905, -9.653], [2.056, 1.97, -9.104], [5.787, 1.966, -9.105], [5.718, 5.894, -9.098], [2.125, 5.894, -9.097], [5.88, 7.851, -7.678], [1.966, 7.852, -7.679], [5.869, 3.927, -7.595], [1.972, 3.928, -7.594], [3.92, 3.918, -6.196], [3.921, 0.004, -6.265], [-0.001, 3.925, -6.238], [0.002, -0.001, -6.274], [3.921, 5.881, -4.852], [3.921, 1.96, -4.852], [0.0, 5.881, -4.852], [0.0, 1.96, -4.852], [5.881, 1.96, -3.465], [5.881, 5.881, -3.465], [1.96, 1.96, -3.465], [1.96, 5.881, -3.465], [5.881, 3.921, -2.079], [5.881, 0.0, -2.079], [1.96, 3.921, -2.079], [1.96, 0.0, -2.079], [0.0, 0.0, -0.693], [0.0, 3.921, -0.693], [3.921, 0.0, -0.693], [3.921, 3.921, -0.693], [0.0, 1.96, 0.693], [0.0, 5.881, 0.693], [3.921, 1.96, 0.693], [3.921, 5.881, 0.693], [1.96, 5.881, 2.079], [1.96, 1.96, 2.079], [5.881, 5.881, 2.079], [5.881, 1.96, 2.079], [1.96, 0.0, 3.465], [1.96, 3.921, 3.465], [5.881, 0.0, 3.465], [5.881, 3.921, 3.465], [3.921, 3.921, 4.852], [3.921, 0.0, 4.852], [7.841, 3.921, 4.852], [7.841, 0.0, 4.852], [3.884, 5.88, 6.241], [3.953, 1.959, 6.238], [7.873, 5.88, 6.25], [7.81, 1.959, 6.241], [1.962, 1.958, 7.559], [5.871, 5.878, 7.562], [1.965, 5.876, 7.721], [5.878, 1.956, 7.704], [1.97, 0.096, 9.029], [1.971, 3.815, 9.032], [5.87, 4.005, 9.02], [5.869, 7.747, 9.023], [-0.007, 3.909, 10.412], [-0.005, 7.836, 10.411], [3.929, 3.873, 10.46], [3.925, 0.032, 10.46], [0.685, 5.874, 11.635], [3.203, 5.873, 11.642], [7.093, 1.951, 11.628], [4.645, 1.952, 11.66], [7.811, 3.927, 13.602], [7.813, 7.824, 13.606], [3.931, 3.923, 13.601], [3.93, 7.827, 13.6], [1.952, 1.956, 13.966], [5.852, 1.954, 13.988], [1.955, 5.875, 14.036], [5.87, 5.876, 14.101], [7.829, 1.954, 15.871], [3.903, 1.954, 15.875], [1.951, 3.925, 15.886], [1.952, -0.014, 15.887], [5.867, -0.004, 15.893], [5.868, 3.915, 15.895], [7.818, 5.874, 15.886], [3.92, 5.874, 15.888], [7.83, 3.908, 17.997], [7.831, 7.836, 17.996], [3.908, 3.908, 18.0], [3.907, 7.837, 18.0], [1.95, 5.871, 18.058], [1.949, 1.952, 18.022], [5.87, 5.872, 18.022], [5.87, 1.95, 18.059], [7.827, 5.871, 20.11], [7.834, 1.95, 20.116], [3.912, 5.871, 20.111], [3.904, 1.95, 20.117], [1.949, 3.911, 20.117], [1.949, 7.833, 20.117], [5.871, 3.914, 20.115], [5.871, 7.83, 20.116], [7.83, 3.921, 22.234], [7.831, 7.821, 22.236], [3.912, 3.921, 22.234], [3.912, 7.821, 22.236], [1.951, 5.87, 22.178], [1.952, 1.95, 22.198], [5.873, 5.871, 22.191], [5.872, 1.95, 22.154]]}, "structure_relaxed_in_r2scan": {"lattice_angstrom": [[7.841, 0.0, 0.0], [0.0, 7.841, 0.0], [1.949, 1.956, 38.456]], "species": ["Al", "Al", "Al", "Al", "Al", "Al", "Al", "Al", "Ge", "Ge", "Ge", "Al", "Sc", "Sc", "Sc", "Sc", "Si", "Ge", "Sc", "Si", "Si", "Si", "Si", "Ge", "Ge", "Ge", "Ge", "Si", "Si", "Si", "Si", "Ge", "Ge", "Ge", "Ge", "Si", "Si", "Si", "Si", "Ge", "Ge", "Ge", "Ge", "Si", "Si", "Si", "Si", "Ge", "Ge", "Ge", "Ge", "Si", "Si", "Si", "Si", "Ge", "Ge", "Ge", "Ge", "Si", "Si", "Si", "Si", "Ge", "Ge", "Ge", "Ge", "Si", "Si", "Si", "Si", "Ge", "Ge", "Ge", "Ge", "Si", "Si", "Si", "Si", "Ge", "Ge", "Ge", "Si", "Sc", "Sc", "Sc", "Sc", "Ge", "Si", "Si", "Si", "Al", "Al", "Al", "Al", "Al", "Al", "Al", "Al", "Sc", "Sc", "Sc", "Sc", "Al", "Al", "Al", "Al", "Al", "Al", "Al", "Al", "Al", "Al", "Al", "Al", "Sc", "Sc", "Sc", "Sc", "Al", "Al", "Al", "Al"], "cartesian_positions_angstrom": [[5.883, 7.837, -14.207], [1.962, 7.837, -14.207], [3.922, 5.901, -14.192], [3.922, 1.929, -14.191], [7.843, 1.932, -14.192], [7.843, 5.896, -14.186], [1.937, 3.913, -14.165], [5.908, 3.913, -14.165], [3.922, 3.917, -12.312], [7.843, 7.841, -12.201], [3.922, 7.838, -12.116], [7.842, 3.908, -12.249], [5.871, 5.903, -11.948], [1.974, 5.902, -11.947], [5.873, 1.93, -11.942], [1.971, 1.931, -11.941], [7.842, 2.682, -9.994], [7.842, 5.159, -9.971], [3.921, 3.904, -9.618], [2.064, 1.955, -9.109], [5.778, 1.956, -9.11], [5.713, 5.901, -9.1], [2.129, 5.901, -9.099], [5.877, 7.849, -7.677], [1.965, 7.849, -7.676], [5.884, 3.925, -7.602], [1.957, 3.925, -7.601], [3.92, 3.916, -6.206], [3.921, 0.004, -6.262], [-0.0, 3.922, -6.23], [-0.0, -0.001, -6.276], [3.921, 5.881, -4.852], [3.921, 1.96, -4.852], [0.0, 5.881, -4.852], [0.0, 1.96, -4.852], [5.881, 1.96, -3.465], [5.881, 5.881, -3.465], [1.96, 1.96, -3.465], [1.96, 5.881, -3.465], [5.881, 3.921, -2.079], [5.881, 0.0, -2.079], [1.96, 3.921, -2.079], [1.96, 0.0, -2.079], [0.0, 0.0, -0.693], [0.0, 3.921, -0.693], [3.921, 0.0, -0.693], [3.921, 3.921, -0.693], [0.0, 1.96, 0.693], [0.0, 5.881, 0.693], [3.921, 1.96, 0.693], [3.921, 5.881, 0.693], [1.96, 5.881, 2.079], [1.96, 1.96, 2.079], [5.881, 5.881, 2.079], [5.881, 1.96, 2.079], [1.96, 0.0, 3.465], [1.96, 3.921, 3.465], [5.881, 0.0, 3.465], [5.881, 3.921, 3.465], [3.921, 3.921, 4.852], [3.921, 0.0, 4.852], [7.841, 3.921, 4.852], [7.841, 0.0, 4.852], [3.887, 5.88, 6.244], [3.951, 1.96, 6.243], [7.871, 5.88, 6.256], [7.812, 1.96, 6.246], [1.963, 1.957, 7.572], [5.871, 5.878, 7.576], [1.967, 5.877, 7.713], [5.879, 1.957, 7.699], [1.974, 0.082, 9.039], [1.974, 3.831, 9.04], [5.869, 3.992, 9.033], [5.869, 7.762, 9.033], [-0.003, 3.914, 10.413], [-0.003, 7.838, 10.412], [3.929, 3.87, 10.464], [3.928, 0.04, 10.463], [0.682, 5.876, 11.664], [3.21, 5.876, 11.671], [7.11, 1.955, 11.655], [4.657, 1.955, 11.694], [7.811, 3.926, 13.662], [7.81, 7.822, 13.662], [3.93, 3.921, 13.656], [3.931, 7.826, 13.657], [1.952, 1.952, 13.914], [5.857, 1.953, 14.035], [1.953, 5.873, 14.084], [5.869, 5.873, 14.013], [7.838, 1.952, 15.897], [3.9, 1.952, 15.901], [1.952, 3.915, 15.916], [1.952, -0.011, 15.915], [5.868, -0.009, 15.918], [5.868, 3.913, 15.918], [7.815, 5.873, 15.904], [3.926, 5.872, 15.905], [7.829, 3.912, 18.003], [7.829, 7.832, 18.003], [3.912, 3.912, 18.007], [3.912, 7.832, 18.007], [1.951, 5.872, 17.977], [1.95, 1.951, 18.006], [5.871, 5.872, 18.006], [5.87, 1.952, 17.982], [7.839, 5.871, 20.091], [7.83, 1.95, 20.091], [3.903, 5.871, 20.092], [3.912, 1.95, 20.092], [1.95, 3.914, 20.099], [1.95, 7.828, 20.1], [5.872, 3.903, 20.105], [5.872, 7.838, 20.106], [7.829, 3.912, 22.185], [7.83, 7.83, 22.188], [3.913, 3.912, 22.184], [3.912, 7.83, 22.188], [1.95, 5.871, 22.198], [1.95, 1.951, 22.203], [5.871, 5.872, 22.202], [5.871, 1.95, 22.18]]}}, {"contact_face": "(110)", "contact_strains_percent": [1.8, -4.0], "area_angstrom2": 92.2, "formula": "Al52Ge59Sc22Si53", "electron_barrier_eV": 0.52, "hole_barrier_eV": 0.51, "interface_energy_J_per_m2": 0.77, "rough_electron_barriers_at_the_semiconductors_upper_and_lower_faces_from_the_field_in_its_middle_eV": [0.67, 0.37], "k_mesh": [4, 2, 1], "largest_force_eV_per_angstrom": 0.068, "relaxation_settled": true, "thickest_mixed_layer_angstrom": 0.7, "contact_atoms": 74, "contact_atoms_over_3.6_angstrom_from_the_semiconductors": 42, "structure_from_the_learned_potential": {"lattice_angstrom": [[7.841, 0.0, 0.0], [0.0, 11.762, 0.0], [-1.968, 2.438, 39.245]], "species": ["Al", "Al", "Sc", "Sc", "Al", "Al", "Sc", "Sc", "Al", "Al", "Al", "Al", "Al", "Al", "Al", "Al", "Al", "Al", "Sc", "Sc", "Al", "Al", "Sc", "Sc", "Ge", "Ge", "Ge", "Ge", "Ge", "Ge", "Sc", "Sc", "Si", "Si", "Si", "Si", "Si", "Si", "Ge", "Ge", "Ge", "Ge", "Ge", "Ge", "Si", "Si", "Si", "Si", "Si", "Si", "Ge", "Ge", "Ge", "Ge", "Ge", "Ge", "Si", "Si", "Si", "Si", "Si", "Si", "Ge", "Ge", "Ge", "Ge", "Ge", "Ge", "Si", "Si", "Si", "Si", "Si", "Si", "Ge", "Ge", "Ge", "Ge", "Ge", "Ge", "Si", "Si", "Si", "Si", "Si", "Si", "Ge", "Ge", "Ge", "Ge", "Ge", "Ge", "Si", "Si", "Si", "Si", "Si", "Si", "Ge", "Ge", "Ge", "Ge", "Ge", "Ge", "Si", "Si", "Si", "Si", "Si", "Si", "Ge", "Ge", "Ge", "Ge", "Ge", "Ge", "Si", "Si", "Si", "Si", "Si", "Si", "Ge", "Ge", "Ge", "Ge", "Ge", "Ge", "Si", "Si", "Ge", "Si", "Si", "Si", "Ge", "Ge", "Ge", "Ge", "Sc", "Sc", "Sc", "Sc", "Al", "Al", "Al", "Al", "Al", "Al", "Al", "Al", "Al", "Al", "Al", "Al", "Al", "Al", "Sc", "Sc", "Sc", "Sc", "Al", "Al", "Al", "Al", "Al", "Al", "Al", "Al", "Al", "Al", "Sc", "Sc", "Sc", "Sc", "Al", "Al", "Al", "Al", "Al", "Al", "Al", "Al", "Al", "Al", "Al", "Al"], "cartesian_positions_angstrom": [[3.911, 7.336, -17.738], [7.832, 7.336, -17.738], [7.831, 10.31, -17.77], [3.91, 10.31, -17.77], [7.831, 1.488, -17.679], [3.911, 1.488, -17.679], [7.831, 4.41, -17.696], [3.91, 4.41, -17.697], [5.874, 8.817, -16.375], [1.953, 8.817, -16.375], [5.873, 0.043, -16.285], [1.952, 0.043, -16.285], [5.874, 2.916, -16.216], [1.953, 2.916, -16.216], [1.952, 5.897, -16.204], [5.873, 5.897, -16.204], [7.834, 10.25, -14.922], [3.914, 10.25, -14.922], [3.911, 7.435, -14.812], [7.832, 7.435, -14.812], [7.832, 4.555, -14.725], [3.912, 4.555, -14.725], [3.914, 1.371, -14.598], [7.834, 1.371, -14.598], [5.87, 8.892, -13.5], [1.95, 8.892, -13.5], [5.876, 3.191, -13.462], [1.955, 3.191, -13.462], [5.884, 11.461, -13.201], [1.963, 11.461, -13.201], [5.872, 5.917, -12.776], [1.952, 5.917, -12.776], [3.916, 7.862, -11.962], [7.837, 7.862, -11.962], [7.841, 3.873, -11.919], [3.921, 3.873, -11.919], [7.844, 0.049, -11.762], [3.924, 0.049, -11.762], [3.921, 9.778, -10.458], [7.841, 9.778, -10.458], [3.925, 5.905, -10.43], [0.004, 5.905, -10.43], [7.843, 2.0, -10.365], [3.922, 2.0, -10.365], [5.88, 9.8, -9.064], [1.96, 9.8, -9.064], [5.883, 5.89, -9.023], [1.963, 5.89, -9.023], [1.961, 1.969, -8.991], [5.882, 1.969, -8.991], [5.882, 7.862, -7.642], [1.961, 7.862, -7.642], [5.881, 11.746, -7.635], [1.96, 11.746, -7.635], [1.962, 3.929, -7.621], [5.883, 3.929, -7.621], [3.92, -0.004, -6.245], [3.922, 3.93, -6.236], [3.92, 7.841, -6.247], [-0.001, -0.004, -6.245], [0.001, 3.93, -6.236], [-0.0, 7.841, -6.247], [3.921, 1.96, -4.852], [3.921, 5.881, -4.852], [3.921, 9.802, -4.852], [0.0, 1.96, -4.852], [0.0, 5.881, -4.852], [0.0, 9.802, -4.852], [5.881, 9.802, -3.465], [5.881, 1.96, -3.465], [5.881, 5.881, -3.465], [1.96, 9.802, -3.465], [1.96, 1.96, -3.465], [1.96, 5.881, -3.465], [5.881, 0.0, -2.079], [5.881, 3.921, -2.079], [5.881, 7.841, -2.079], [1.96, 0.0, -2.079], [1.96, 3.921, -2.079], [1.96, 7.841, -2.079], [0.0, 7.841, -0.693], [0.0, 0.0, -0.693], [0.0, 3.921, -0.693], [3.921, 7.841, -0.693], [3.921, 0.0, -0.693], [3.921, 3.921, -0.693], [0.0, 9.802, 0.693], [0.0, 1.96, 0.693], [0.0, 5.881, 0.693], [3.921, 9.802, 0.693], [3.921, 1.96, 0.693], [3.921, 5.881, 0.693], [1.96, 5.881, 2.079], [1.96, 9.802, 2.079], [1.96, 1.96, 2.079], [5.881, 5.881, 2.079], [5.881, 9.802, 2.079], [5.881, 1.96, 2.079], [1.96, 7.841, 3.465], [1.96, 0.0, 3.465], [1.96, 3.921, 3.465], [5.881, 7.841, 3.465], [5.881, 0.0, 3.465], [5.881, 3.921, 3.465], [3.921, 3.921, 4.852], [3.921, 7.841, 4.852], [3.921, 0.0, 4.852], [7.841, 3.921, 4.852], [7.841, 7.841, 4.852], [7.841, 0.0, 4.852], [3.92, 5.906, 6.231], [3.922, 9.804, 6.255], [3.921, 1.928, 6.242], [7.84, 5.91, 6.236], [7.842, 9.8, 6.262], [7.842, 1.928, 6.242], [5.876, 5.991, 7.622], [1.962, 5.992, 7.623], [5.881, 1.831, 7.636], [1.96, 1.831, 7.636], [5.876, 9.805, 7.671], [1.966, 9.805, 7.671], [5.882, 3.915, 8.782], [1.96, 3.915, 8.782], [5.837, 7.907, 9.132], [1.999, 7.907, 9.132], [5.884, 11.681, 9.17], [1.964, 11.681, 9.171], [3.919, 3.92, 10.131], [7.84, 3.927, 10.134], [7.835, 8.081, 10.708], [3.916, 8.02, 10.717], [3.925, 11.582, 10.724], [0.003, 11.584, 10.728], [3.899, 5.746, 11.595], [3.9, 2.093, 11.594], [7.82, 2.094, 11.592], [7.82, 5.739, 11.613], [1.962, 9.811, 12.246], [5.832, 9.81, 12.259], [1.938, 3.914, 12.711], [5.86, 3.914, 12.712], [5.858, 0.917, 12.78], [1.937, 0.917, 12.78], [5.853, 6.918, 12.785], [1.94, 6.917, 12.785], [7.821, 11.161, 14.132], [7.82, 8.432, 14.14], [3.896, 8.427, 14.145], [3.897, 11.167, 14.145], [3.901, 5.368, 14.256], [3.901, 2.462, 14.257], [7.822, 5.363, 14.259], [7.822, 2.459, 14.256], [5.86, 9.791, 15.583], [1.937, 9.791, 15.585], [5.861, 6.861, 15.672], [5.86, 0.965, 15.666], [1.938, 6.86, 15.673], [1.939, 0.966, 15.667], [1.94, 3.914, 15.666], [5.86, 3.914, 15.666], [3.902, 8.346, 17.095], [3.902, 2.444, 17.132], [7.823, 8.346, 17.095], [7.822, 2.444, 17.131], [3.902, 5.392, 17.143], [3.901, 11.232, 17.082], [7.822, 5.392, 17.145], [7.822, 11.231, 17.08], [1.941, 3.918, 18.596], [1.941, 9.788, 18.575], [5.861, 3.918, 18.596], [5.861, 9.788, 18.574], [1.942, 6.86, 18.599], [1.941, 0.966, 18.575], [5.862, 6.86, 18.599], [5.862, 0.967, 18.575], [3.903, 5.378, 20.081], [3.904, 11.253, 20.031], [7.824, 5.378, 20.082], [7.824, 11.253, 20.031], [3.903, 2.468, 20.059], [3.903, 8.319, 20.064], [7.824, 2.469, 20.059], [7.824, 8.319, 20.063]]}, "structure_relaxed_in_r2scan": {"lattice_angstrom": [[7.841, 0.0, 0.0], [0.0, 11.762, 0.0], [-1.974, 2.468, 39.217]], "species": ["Al", "Al", "Sc", "Sc", "Al", "Al", "Sc", "Sc", "Al", "Al", "Al", "Al", "Al", "Al", "Al", "Al", "Al", "Al", "Sc", "Sc", "Al", "Al", "Sc", "Sc", "Ge", "Ge", "Ge", "Ge", "Ge", "Ge", "Sc", "Sc", "Si", "Si", "Si", "Si", "Si", "Si", "Ge", "Ge", "Ge", "Ge", "Ge", "Ge", "Si", "Si", "Si", "Si", "Si", "Si", "Ge", "Ge", "Ge", "Ge", "Ge", "Ge", "Si", "Si", "Si", "Si", "Si", "Si", "Ge", "Ge", "Ge", "Ge", "Ge", "Ge", "Si", "Si", "Si", "Si", "Si", "Si", "Ge", "Ge", "Ge", "Ge", "Ge", "Ge", "Si", "Si", "Si", "Si", "Si", "Si", "Ge", "Ge", "Ge", "Ge", "Ge", "Ge", "Si", "Si", "Si", "Si", "Si", "Si", "Ge", "Ge", "Ge", "Ge", "Ge", "Ge", "Si", "Si", "Si", "Si", "Si", "Si", "Ge", "Ge", "Ge", "Ge", "Ge", "Ge", "Si", "Si", "Si", "Si", "Si", "Si", "Ge", "Ge", "Ge", "Ge", "Ge", "Ge", "Si", "Si", "Ge", "Si", "Si", "Si", "Ge", "Ge", "Ge", "Ge", "Sc", "Sc", "Sc", "Sc", "Al", "Al", "Al", "Al", "Al", "Al", "Al", "Al", "Al", "Al", "Al", "Al", "Al", "Al", "Sc", "Sc", "Sc", "Sc", "Al", "Al", "Al", "Al", "Al", "Al", "Al", "Al", "Al", "Al", "Sc", "Sc", "Sc", "Sc", "Al", "Al", "Al", "Al", "Al", "Al", "Al", "Al", "Al", "Al", "Al", "Al"], "cartesian_positions_angstrom": [[3.911, 7.297, -17.743], [7.831, 7.297, -17.743], [7.831, 10.284, -17.766], [3.911, 10.284, -17.766], [7.831, 1.463, -17.727], [3.91, 1.463, -17.727], [7.83, 4.367, -17.71], [3.91, 4.367, -17.71], [5.871, 8.77, -16.373], [1.95, 8.77, -16.373], [5.871, 0.011, -16.322], [1.95, 0.01, -16.322], [5.87, 2.882, -16.261], [1.95, 2.883, -16.261], [1.95, 5.85, -16.217], [5.871, 5.85, -16.216], [7.832, 10.199, -14.955], [3.912, 10.199, -14.955], [3.912, 7.383, -14.809], [7.832, 7.383, -14.809], [7.831, 4.495, -14.705], [3.91, 4.495, -14.705], [3.911, 1.335, -14.638], [7.831, 1.335, -14.638], [5.871, 8.823, -13.461], [1.951, 8.822, -13.46], [5.871, 3.104, -13.472], [1.95, 3.104, -13.474], [5.877, 11.401, -13.239], [1.956, 11.401, -13.239], [5.875, 5.85, -12.732], [1.954, 5.85, -12.732], [3.916, 7.882, -11.946], [7.835, 7.882, -11.946], [7.836, 3.914, -11.925], [3.916, 3.913, -11.925], [7.838, 0.082, -11.782], [3.918, 0.082, -11.782], [3.917, 9.809, -10.462], [7.838, 9.809, -10.462], [3.927, 5.926, -10.392], [0.006, 5.926, -10.392], [7.84, 2.05, -10.386], [3.92, 2.05, -10.386], [5.878, 9.814, -9.062], [1.958, 9.814, -9.063], [5.886, 5.916, -8.988], [1.965, 5.915, -8.989], [1.959, 1.992, -9.004], [5.88, 1.992, -9.004], [5.882, 7.887, -7.63], [1.962, 7.886, -7.631], [5.88, 11.766, -7.648], [1.959, 11.766, -7.648], [1.962, 3.934, -7.617], [5.882, 3.934, -7.617], [3.92, -0.001, -6.251], [3.922, 3.931, -6.231], [3.922, 7.846, -6.239], [-0.001, -0.001, -6.251], [0.001, 3.931, -6.231], [0.001, 7.846, -6.239], [3.921, 1.96, -4.852], [3.921, 5.881, -4.852], [3.921, 9.802, -4.852], [0.0, 1.96, -4.852], [0.0, 5.881, -4.852], [0.0, 9.802, -4.852], [5.881, 9.802, -3.465], [5.881, 1.96, -3.465], [5.881, 5.881, -3.465], [1.96, 9.802, -3.465], [1.96, 1.96, -3.465], [1.96, 5.881, -3.465], [5.881, 0.0, -2.079], [5.881, 3.921, -2.079], [5.881, 7.841, -2.079], [1.96, 0.0, -2.079], [1.96, 3.921, -2.079], [1.96, 7.841, -2.079], [0.0, 7.841, -0.693], [0.0, 0.0, -0.693], [0.0, 3.921, -0.693], [3.921, 7.841, -0.693], [3.921, 0.0, -0.693], [3.921, 3.921, -0.693], [0.0, 9.802, 0.693], [0.0, 1.96, 0.693], [0.0, 5.881, 0.693], [3.921, 9.802, 0.693], [3.921, 1.96, 0.693], [3.921, 5.881, 0.693], [1.96, 5.881, 2.079], [1.96, 9.802, 2.079], [1.96, 1.96, 2.079], [5.881, 5.881, 2.079], [5.881, 9.802, 2.079], [5.881, 1.96, 2.079], [1.96, 7.841, 3.465], [1.96, 0.0, 3.465], [1.96, 3.921, 3.465], [5.881, 7.841, 3.465], [5.881, 0.0, 3.465], [5.881, 3.921, 3.465], [3.921, 3.921, 4.852], [3.921, 7.841, 4.852], [3.921, 0.0, 4.852], [7.841, 3.921, 4.852], [7.841, 7.841, 4.852], [7.841, 0.0, 4.852], [3.922, 5.908, 6.225], [3.924, 9.806, 6.27], [3.922, 1.927, 6.238], [7.843, 5.913, 6.232], [7.844, 9.801, 6.279], [7.842, 1.926, 6.237], [5.878, 5.996, 7.607], [1.967, 5.997, 7.608], [5.883, 1.824, 7.624], [1.962, 1.824, 7.624], [5.878, 9.805, 7.687], [1.971, 9.806, 7.687], [5.883, 3.915, 8.75], [1.959, 3.915, 8.75], [5.826, 7.899, 9.165], [2.022, 7.9, 9.166], [5.885, 11.686, 9.209], [1.967, 11.686, 9.209], [3.921, 3.918, 10.09], [7.841, 3.926, 10.098], [7.845, 8.103, 10.772], [3.928, 8.039, 10.839], [3.928, 11.559, 10.83], [0.007, 11.566, 10.831], [3.895, 5.708, 11.589], [3.895, 2.125, 11.587], [7.816, 2.127, 11.587], [7.816, 5.713, 11.602], [1.945, 9.809, 12.393], [5.847, 9.808, 12.397], [1.934, 3.916, 12.701], [5.856, 3.918, 12.701], [5.857, 0.903, 12.73], [1.936, 0.903, 12.73], [5.849, 6.93, 12.734], [1.943, 6.93, 12.735], [7.817, 11.182, 14.171], [7.817, 8.419, 14.174], [3.894, 8.418, 14.176], [3.895, 11.184, 14.176], [3.896, 5.383, 14.238], [3.897, 2.453, 14.237], [7.817, 5.377, 14.242], [7.818, 2.448, 14.237], [5.856, 9.796, 15.59], [1.936, 9.796, 15.59], [5.857, 6.879, 15.638], [5.855, 0.952, 15.639], [1.935, 6.878, 15.64], [1.937, 0.953, 15.639], [1.936, 3.918, 15.629], [5.857, 3.918, 15.629], [3.896, 8.36, 17.064], [3.897, 2.429, 17.105], [7.817, 8.363, 17.062], [7.817, 2.43, 17.104], [3.897, 5.404, 17.104], [3.896, 11.221, 17.059], [7.817, 5.405, 17.106], [7.817, 11.221, 17.058], [1.936, 3.92, 18.534], [1.936, 9.788, 18.556], [5.857, 3.92, 18.534], [5.857, 9.788, 18.556], [1.936, 6.858, 18.568], [1.936, 0.97, 18.558], [5.856, 6.858, 18.568], [5.857, 0.97, 18.558], [3.897, 5.357, 20.047], [3.897, 11.245, 20.028], [7.817, 5.358, 20.046], [7.818, 11.246, 20.028], [3.897, 2.484, 20.022], [3.897, 8.324, 20.057], [7.817, 2.483, 20.022], [7.817, 8.325, 20.059]]}}], "notes_on_the_results": {"notes": ["in 1 of its 2 cells the two crystals have mixed, so the interface isn't abrupt: the barrier there is that of the mixed layer found, and not of the contact's own crystal and face, and the interface energy includes the heat of that reaction, as far as this thin cell and short search let it go", "the search could add or remove atoms at the chemical potentials given, as if from a reservoir, and the interface energy includes what that gained; had the two crystals been their only source, with pure elements left over, the same cells would give 1.05 J/m², or less if those elements reacted in turn"]}, "run_times": ["structure search with the learned potential PET-MAD, 4 runs (123 to 186 atoms): 554 to 1,212 s each on 16 vCPUs (AMD EPYC, Intel Xeon).", "r²SCAN relaxation in our DFT code, 2 runs (123 to 186 atoms): 69 to 141 s each on 16 vCPUs (AMD EPYC).", "r²SCAN single point in our DFT code (123 atoms): 237 s on 16 vCPUs (AMD EPYC).", "r²SCAN single point in our DFT code (186 atoms): 193 s on 16 vCPUs (Intel Xeon)."]}